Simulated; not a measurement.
{"formula": "Y4Ni2InSi4", "space_group": "C2/m", "property": "optical response and colour of a metal", "method": {"name": "r²SCAN", "program": "dft", "known_error": "In our tests on 21 metals, its reflectance near 633 nm missed the measured one by 4 percentage points in the median, but by 19 to 28 in copper, TiN and AuAl₂, and in an earlier test by 38 in VN."}, "notes": ["The spectrum is that of independent particles, without local fields or spin–orbit coupling. The free electrons' damping isn't calculated, but taken as 0.1 eV. The transitions between bands are smeared by 0.1 eV, and their lifetimes, which would smooth peaks and dips, are left out.", "A reflectance is a flat surface's at normal incidence, and the colour is that of its mirror reflection in daylight. They and ε are means over polarisations. The film is free-standing and has that mean ε, and the sunlight is AM1.5G. The sphere is far smaller than the wavelength, and a value for a range is a mean over photon energy.", "The lowest plasmon is taken as the first energy at which ε₁ rises through zero with an ε₂ under 2, or under 5 if that zero is sharp. The strongest peak of energy loss can lie far higher. Over 8 eV ε₁ often grazes zero, so the plasmon can be many eV wide, and another zero could have counted. Its energy hasn't been tested against measurement."], "structure": {"cell": {"a": 15.284, "b": 4.175, "c": 6.939, "beta": 108.71}, "sites": [["Y", "4i", 0.345, 0, 0.0617], ["Y", "4i", 0.4095, 0, 0.6131], ["Ni", "4i", 0.2137, 0, 0.6473], ["In", "2a", 0, 0, 0], ["Si", "4i", 0.0637, 0, 0.655], ["Si", "4i", 0.2105, 0, 0.2885]], "relaxed_in": "r²SCAN", "starting_structure": "a calculated one, made by putting other elements into a structure from the Materials Project or the Crystallography Open Database and relaxing it with the learned potential PET-OMat"}, "values": {"unscreened_plasma_energy_of_free_electrons_eV": 2.48, "least_unscreened_plasma_energy_over_polarisations_eV": 1.96, "polarisation_of_plasmon_and_onset": "in the direction in which the crystal conducts best", "lowest_plasmon_eV": 15.16, "interband_onset_eV": null, "reflectance_percent": {"450 nm": 47, "550 nm": 51, "633 nm": 52, "650 nm": 52}, "permittivity_at_633_nm": {"ε1": 4.8, "ε2": 21}, "interband_ε2": {"0.5 eV": 36, "0.75 eV": 25, "1 eV": 26, "1.25 eV": 25, "1.5 eV": 21, "2 eV": 21, "3 eV": 14, "5 eV": 9.0}, "colour_CIELAB": {"L*": 76, "a*": 0, "b*": 4, "C*": 4}, "sunlight_absorbed_by_an_opaque_piece_percent": 48, "daylight_through_a_10_nm_film_percent": 24, "width_of_hyperbolic_range_eV": 0.0, "absorption_of_a_small_sphere_in_water_um2_per_um3": {"400 to 700 nm": 14, "700 to 1350 nm": 5.0}, "mean_interband_ε2_from_800_to_2500_nm": 25}, "ground_state": {"method": "r²SCAN", "program": "dft", "energy_above_hull_meV_per_atom": 5, "magnetic_order": "none"}, "notes_on_the_results": {"notes": ["The free electrons' plasma energy is 2.48 eV (2.9 along b, 2.5 at 49° from a and 2.0 at 30° from c). The plasmon is given for light polarised in the direction in which the crystal conducts best. That polarisation's ε₁ first rises through zero at 0.76 eV, but with an ε₂ of 23 that is too damped to count as a plasmon. The lowest zero that is sharp, or has little loss, is the plasmon at 15.16 eV.", "For light polarised in the direction in which the crystal conducts best, the ε₂ of the transitions between bands is already over 1 at 0.3 eV, the lowest energy that is looked at, so no onset is given. A clear window, in which it stays under 1 just above the plasmon, is looked for only where the plasmon lies under 5 eV.", "At 633 nm, depending on the polarisation, the reflectance runs from 46 to 55%, a contrast of 9 points.", "The absorption of a small sphere of it in water has no strong, clear peak between 0.5 and 5 eV, but rises to 57 μm² per μm³ by 5 eV. The sphere's plasmon needs ε₁ near −3.5 and a small ε₂.", "From 3.22 eV to 4.85 eV, ε₁ is negative for one polarisation and positive for another, and that is the widest of several such stretches. But to count as hyperbolic it has to be larger in size than ε₂ in both, and no such range is 0.05 eV wide. Within that stretch it comes nearest at 3.73 eV, where ε is −1.5 + 13i nearly perpendicular to the bc plane and 1.3 + 12i along b."]}, "run_times": {"this_property": ["r²SCAN single point with independent-particle optics (11 atoms, 336 k-points, 91 empty bands): 16 min on 16 vCPUs (AMD EPYC)."]}}